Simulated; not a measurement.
{"formula": "AlTi3N2", "space_group": "P6_3/mmc", "property": "band gap", "method": {"name": "HSE06, without phonons or spin–orbit coupling", "program": "dft", "known_error": "In our tests HSE06 closed several narrow gaps, of up to 0.3 eV, and an optical one of 0.75 eV. A zero can also be false where the real crystal has a lower symmetry."}, "notes": ["The calculation keeps the crystal's symmetry, so it could miss a gap that needs orbitals or charges to order, or atoms to pair."], "values": {"band_gap_eV": 0.0}, "structure": {"cell": {"a": 2.981, "c": 18.476}, "sites": [["Al", "2b", 0, 0, 0.25], ["Ti", "2a", 0, 0, 0], ["Ti", "4f", "1/3", "2/3", 0.1294], ["N", "4f", "1/3", "2/3", 0.5673]], "relaxed_in": "r²SCAN", "starting_structure": "a calculated one, made by putting other elements into a structure from the Materials Project or the Crystallography Open Database and relaxing it with the learned potential PET-OMat"}, "ground_state": {"method": "r²SCAN", "program": "dft", "energy_above_hull_meV_per_atom": 15, "band_gap_eV": 0.0, "magnetic_order": "none"}, "run_times": {"this_property": ["HSE06 single point with band energies (12 atoms, 162 k-points, bands at 5 k-points): 1.9 min on 16 vCPUs (AMD EPYC).", "HSE06 single point (12 atoms, 162 k-points): 30 s on 16 vCPUs (AMD EPYC).", "Together these used 38 vCPU-minutes."]}}